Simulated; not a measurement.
{"formula": "Na3AlF6", "space_group": "Immm", "property": "Seebeck coefficient against doping and temperature", "of": {"carriers": "electrons"}, "method": {"name": "Boltzmann equation at a constant relaxation time, on r²SCAN's bands with spin–orbit coupling", "program": "The DFT code and BoltzTraP2 26.3.1", "known_error": "In our only tests with gaps over 1 eV in r²SCAN, on three oxides and TiCoSb, whose gaps reach 2.2 eV, it fell short of all 14 measured coefficients, typically by a third."}, "notes": ["BoltzTraP2 interpolated the bands from 152 k-points that symmetry leaves distinct, and misses further points near the edges by about 1 meV.", "Each mass is that of one parabolic band with as many electrons and the same conductivity or Seebeck coefficient.", "The values without an axis are for grains of all orientations side by side.", "While one sign of carrier conducts, the coefficient depends on how the relaxation time changes with energy, and not on its length. The second set of values has scattering in proportion to the density of states, which in doped crystals missed measurements by more, nearly always falling short, and sometimes had the wrong sign.", "The highest power factor is sought among the dopings of 10¹⁷ to 10²¹ per cm³ that give the coefficient the carriers' own sign, and leave the Fermi level within 0.5 eV of the gap.", "Doping only moves the Fermi level in the static crystal's bands, which is crude at 10²¹ per cm³. Phonon drag and polarons are left out, and whether the crystal can be so doped or so heated isn't calculated.", "The remaining notes are on the crystal's structure and ground state.", "A real form can lie above another if it is made at high pressure or temperature. DFT can also misrank two forms, as r²SCAN puts rutile above anatase, and hcp Co above bcc.", "The gap of a halide in r²SCAN is typically 25 to 35% too narrow, by our tests."], "caution": "Some of these results are doubtful; see the notes after them.", "structure": {"cell": {"a": 5.445, "b": 5.711, "c": 7.905}, "sites": [["Na", "2a", 0, 0, 0], ["Na", "4j", 0.5, 0, 0.281], ["Al", "2c", 0.5, 0.5, 0], ["F", "4i", 0, 0, 0.2726], ["F", "8n", 0.2633, 0.281, 0]], "relaxed_in": "r²SCAN", "starting_structure": "a calculated one from the Materials Project"}, "values": {"net_doping_per_cm3": [1e+18, 1e+19, 1e+20, 1e+21], "seebeck_coefficient_microvolt_per_K": {"300 K": [-426, -233, -79, null], "600 K": [-516, -319, -140, null], "900 K": [-568, -371, -184, null]}, "seebeck_coefficient_with_scattering_by_density_of_states_microvolt_per_K": {"300 K": [-377, -190, -55, null], "600 K": [-469, -274, -104, null], "900 K": [-521, -325, -143, null]}, "seebeck_coefficient_by_axis_microvolt_per_K": {"a": {"300 K": [-426, -233, -79, null], "600 K": [-515, -319, -140, null], "900 K": [-568, -371, -184, null]}, "b": {"300 K": [-426, -233, -79, null], "600 K": [-516, -319, -140, null], "900 K": [-568, -371, -184, null]}, "c": {"300 K": [-426, -234, -79, null], "600 K": [-516, -319, -140, null], "900 K": [-568, -371, -184, null]}}, "conductivity_over_relaxation_time_1e18_per_ohm_m_s": {"300 K": [0.047, 0.47, 4.6, null], "600 K": [0.047, 0.47, 4.6, null], "900 K": [0.046, 0.46, 4.5, null]}, "conductivity_over_relaxation_time_by_axis_1e18_per_ohm_m_s": {"a": {"300 K": [0.047, 0.47, 4.6, null], "600 K": [0.046, 0.46, 4.5, null], "900 K": [0.045, 0.45, 4.5, null]}, "b": {"300 K": [0.048, 0.48, 4.7, null], "600 K": [0.047, 0.47, 4.6, null], "900 K": [0.046, 0.46, 4.6, null]}, "c": {"300 K": [0.047, 0.47, 4.7, null], "600 K": [0.047, 0.47, 4.6, null], "900 K": [0.046, 0.46, 4.5, null]}}, "fermi_level_above_the_conduction_band_bottom_eV": {"300 K": [-0.06, 0.0, 0.13, null], "600 K": [-0.18, -0.06, 0.11, null], "900 K": [-0.32, -0.13, 0.08, null]}, "conductivity_mass_in_electron_masses": {"300 K": [0.6, 0.6, 0.61, null], "600 K": [0.61, 0.61, 0.61, null], "900 K": [0.61, 0.61, 0.62, null]}, "seebeck_mass_in_electron_masses": {"300 K": [0.59, 0.59, 0.59, null], "600 K": [0.59, 0.59, 0.6, null], "900 K": [0.6, 0.6, 0.6, null]}, "highest_power_factor_over_relaxation_time_1e10_W_per_m_K2_s": {"300 K": 3.2, "600 K": 9.0, "900 K": 16}, "doping_at_that_power_factor_per_cm3": {"300 K": 4e+19, "600 K": 1e+20, "900 K": 2e+20}, "seebeck_coefficient_at_that_power_factor_microvolt_per_K": {"300 K": -129, "600 K": -132, "900 K": -133}, "gap_of_these_bands_eV": 7.02}, "ground_state": {"method": "r²SCAN", "program": "dft", "energy_above_hull_meV_per_atom": 68, "magnetic_order": "none"}, "notes_on_the_results": {"notes": ["The bands have a gap of 7.02 eV, against a gap of 7.03 eV without spin–orbit coupling.", "Within 0.3 eV of their bottom, the conduction bands have minima at Γ (one valley).", "A null Seebeck coefficient at one doping is where the Fermi level would lie over 0.5 eV beyond the gap, which wasn't calculated.", "The remaining notes are on the crystal's structure and ground state.", "The crystal lies 68 meV per atom above another structure of this formula, a measured one (COD 9012281) in space group P2_1/c."]}, "run_times": {"this_property": ["r²SCAN+SOC single point with band energies, 3 runs (10 atoms, 72 k-points): from 5 s (bands at 25 k-points) to 12 s (bands at 58 k-points) on 16 vCPUs (Intel Xeon), summing to 28 s.", "BoltzTraP2, band interpolation and Boltzmann transport (10 atoms, 10 bands, 152 irreducible k-points): 8 s on 4 vCPUs (Intel Xeon).", "BoltzTraP2, band interpolation and search for valleys (10 atoms, 10 bands, 152 irreducible k-points): 4 s on 4 vCPUs (Intel Xeon).", "Together these used 8.3 vCPU-minutes."]}}